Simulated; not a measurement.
{"formula": "Gd2O2BrCl", "space_group": "P4mm", "property": "refractive index and optical absorption", "method": {"name": "r²SCAN+rVV10 by independent particles, moved to HSE06's gap, without excitons, local fields, phonons or spin–orbit coupling", "program": "dft", "known_error": "We have no test on magnets, and in our tests on 54 other crystals with direct gaps over 1.2 eV, it missed the refractive index measured below the gap by 3% on average."}, "notes": ["In a magnet one shift for all transitions is crude, and those within an ion's own shell, which colour many such crystals, are missing. r²SCAN+rVV10 misplaces the f levels of Gd, so the transitions from or to them are unreliable.", "The remaining notes are on the crystal's structure and ground state.", "The gap in r²SCAN+rVV10 is typically 20 to 30% too narrow, by our tests.", "r²SCAN+rVV10 can choose the wrong magnetic order, or give one to a crystal that really has none."], "caution": "The crystal's structure or ground state is in some doubt; see the notes after the results.", "structure": {"cell": {"a": 3.906, "c": 7.246}, "sites": [["Gd", "1a", 0, 0, 0], ["Gd", "1b", 0.5, 0.5, 0.3192], ["O", "2c", 0.5, 0, 0.1623], ["Br", "1a", 0, 0, 0.5351], ["Cl", "1b", 0.5, 0.5, 0.8181]], "relaxed_in": "r²SCAN+rVV10", "starting_structure": "a calculated one from the Open Quantum Materials Database"}, "values": {"refractive_index_at_long_wavelengths": 1.99, "electronic_permittivity": 3.98, "refractive_index_at_589_nm": 2.03, "refractive_index_at_589_nm_by_polarisation": {"across c": 2.04, "along c": 1.99}, "birefringence_at_long_wavelengths": 0.05, "birefringence_at_589_nm": 0.052, "abbe_number": 47, "onset_of_direct_absorption_at_1_per_μm_eV": 6.15, "onset_above_band_gap_eV": 0.19, "onset_of_direct_absorption_at_10_per_μm_eV": 6.42, "direct_absorption_at_589_nm_per_μm": 0, "efficiency_of_an_ideal_solar_cell_0.5_μm_thick_by_direct_absorption_percent": 0.0}, "ground_state": {"method": "r²SCAN+rVV10", "program": "dft", "energy_above_hull_meV_per_atom": 9, "magnetic_order": "ferrimagnetic"}, "notes_on_the_results": {"notes": ["Every transition is moved up by 1.65 eV, which makes the least direct gap 5.96 eV, as in HSE06. That is also its band gap.", "The transition across r²SCAN+rVV10's least direct gap, at Γ, is weak: its Kane energy 2|p|²/m is 0.09 eV, as a mean over polarisations (0.14 across c and 0.00 along c). That is summed over the 2 transitions within about 0.03 eV of the lowest. The first transition at that point whose mean Kane energy is 1 eV or more lies 0.82 eV higher.", "Some polarisation reaches 1 per μm at 6.11 eV, and at 6.30 eV all of them do, a spread of 0.19 eV. By axis, it is first reached at 6.11 eV across c and 6.30 eV along c.", "Up to 13 eV, the mean ε₂, smoothed by 0.1 eV, has peaks of 2.1 at 6.8 eV and 7.4 at 10.8 eV.", "The onsets share the error of HSE06's gap. In our tests on crystals other than halides to which it gave 4 to 6 eV, HSE06 missed 14 measured band gaps by 0.4 eV on average, nearly always too narrow, and 28 edges of absorption by as much, either way.", "The remaining notes are on the crystal's structure and ground state.", "The crystal's strongest bonds, judged by their lengths, formed layers before its relaxation, and now form a three-dimensional network.", "Its opposed Gd moments are equal, as in an antiferromagnet, and it counts as ferrimagnetic only because no symmetry relates their sites."]}, "run_times": {"this_property": ["HSE06 single point with band energies (6 atoms, 75 k-points, bands at 7 k-points, spin-polarised): 19 s on 16 vCPUs (Intel Xeon).", "r²SCAN+rVV10 single point with independent-particle optics (6 atoms, 392 k-points, 196-point k-mesh for the optics, 78 bands, k·p interpolation between the k-points, spin-polarised): 90 s on 4 vCPUs (Intel Xeon).", "r²SCAN+rVV10 single point with independent-particle optics (6 atoms, 392 k-points, 1 k-point for the optics, 37 empty bands, spin-polarised): 2.0 min on 4 vCPUs (Intel Xeon).", "Together these used 19 vCPU-minutes."]}}